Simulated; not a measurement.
{"formula": "NaCa2ScTe4", "space_group": "P2/m", "property": "orbital make-up of the electronic states", "method": {"name": "r²SCAN+rVV10, with Löwdin's projections of the states", "program": "our DFT code", "known_error": "In our tests on 61 crystals, our DFT code and VASP agreed within 0.05 eV on a centre and 1 point on a share nine times in ten, but another choice of orbitals often changes a share by 10 to 60% of itself, and typically moves a centre by 0.1 eV, or by 0.3 for an early metal's d and 0.7 for a metal's p."}, "notes": ["Our DFT code projects the states on free atoms' orbitals, made orthogonal by Löwdin's method, and our own script averages over energy, so counts and shares are approximate.", "A shell's centre is the mean energy of the middle 80% of its filled states, over all its element's atoms, and its marks are the means around their 10% and 90% points. Its count includes its share of the bonds, so a formally empty shell has one too.", "Energies are from the valence-band top, and states are counted down to −17 eV. A shell may have gaps between its marks, so its centre is a mean and needn't be a level. Weight in a distant band can pull a mark far out, and the centre too.", "The shares of the highest filled and the lowest empty state are means over any states that are degenerate with them. Those within 0.3 eV can differ, since a flatter band nearby can outweigh that state.", "The rest of the states lies in shells that aren't named, such as most elements' outer s, or in no orbital, as between the atoms. Most metals' empty p shells aren't projected on, so their neighbours' counts and shares take in part of that weight.", "The empty d shell of Ca is projected on for the shares, and not for the counts.", "The d shells of Ca and Sc are wide enough to take in part of the neighbours' states, so their weight in the filled states can be too high.", "These states are calculated without spin–orbit coupling, which would split Te 5p.", "The remaining notes are on the crystal's structure and ground state.", "Without spin–orbit coupling, a narrow gap in r²SCAN+rVV10 of a compound of Sb, Te, Hg or Tl can be too wide as well as too narrow.", "With spin–orbit coupling a gap in r²SCAN+rVV10 is usually too narrow, so it needn't be nearer the real one than the gap without."], "structure": {"cell": {"a": 7.52, "b": 4.377, "c": 7.634, "beta": 108.64}, "sites": [["Na", "1a", 0, 0, 0], ["Ca", "1e", 0.5, 0.5, 0], ["Ca", "1g", 0.5, 0, 0.5], ["Sc", "1f", 0, 0.5, 0.5], ["Te", "2m", 0.2323, 0, 0.7346], ["Te", "2n", 0.2403, 0.5, 0.2613]], "relaxed_in": "r²SCAN+rVV10", "starting_structure": "a calculated one from the Alexandria database"}, "values": {"filled_shells": {"Sc 3d": {"electrons_per_atom": 1.6, "centre_eV": -2.29, "lower_mark_eV": null, "upper_mark_eV": -1.2}, "Te 5s": {"electrons_per_atom": 1.8, "centre_eV": -10.48, "lower_mark_eV": -11.0, "upper_mark_eV": -9.9}, "Te 5p": {"electrons_per_atom": 5.1, "centre_eV": -2.03, "lower_mark_eV": -3.4, "upper_mark_eV": -0.8}}, "shares_within_0.3_eV_of_the_valence_band_top_percent": {"Te 5p": 94, "Ca 3d": 3, "Sc 3d": 2, "the rest": 1}, "shares_within_0.3_eV_of_the_conduction_band_bottom_percent": {"Sc 3d": 75, "Ca 3d": 16, "Te 5p": 4, "the rest": 5}, "shares_of_the_highest_filled_state_percent": {"Te 5p": 99, "the rest": 1}, "shares_of_the_lowest_empty_state_percent": {"Sc 3d": 72, "Ca 3d": 22, "Te 5p": 1, "the rest": 6}}, "ground_state": {"method": "r²SCAN+rVV10", "program": "our DFT code", "energy_above_hull_meV_per_atom": 63, "magnetic_order": "none"}, "notes_on_the_results": {"notes": ["Part of Sc 3d lies far down, among the s bands, which pull its lower mark down to −6.4 eV, so that isn't given as a value."]}, "run_times": {"this_property": ["Our DFT code, r²SCAN+rVV10 single point with density of states, 2 runs (8 atoms, 112 k-points, 832-point k-mesh for the density of states): 41 to 54 s each on 16 vCPUs (Intel Xeon).", "Of these, the runs added for the analysis of the shells (methods run: r²SCAN+rVV10) used 14 vCPU-minutes.", "Of these, the runs added for the analysis of the band edges (methods run: r²SCAN+rVV10) used 11 vCPU-minutes.", "A calculation may also rest on runs that weren't added for it."]}}